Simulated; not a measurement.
{"molecule": "NiI(NH2)", "what": "The cross section and rate for the ionisation of amidoiodonickel by electrons, with its polarisability, in the gas", "formula": "H2INNi", "ligands": {"NH2": "amido"}, "about": "Each species is calculated as one molecule in vacuum, in its lowest form found. Molecules are chosen to fill series, and some have never been made.", "series": ["The ions of Ni(NH2)X, in the gas", "The ions of NiIX, in the gas", "The ions of NiI₂₋ₙ(NH2)ₙ, in the gas"], "method": {"structure": "The lowest form found of the neutral, a triplet, from starts that the learned potential OrbMol-v2 proposed. It was relaxed in ωB97X-D3(BJ), in PySCF.", "cross_section": "The binary-encounter-Bethe (BEB) model of Kim and Rudd (Phys. Rev. A 50, 3954), a formula with no fitted constant, on the binding and kinetic energies of Hartree–Fock orbitals from PySCF 2.15.1. Those are in def2-TZVP. The level with the largest share (88%) of the orbital that ωB97X-D3(BJ)'s ion lacks is moved to ωB97M-V's vertical ionisation energy, as is any that lies above that, and the others keep Hartree–Fock's energies, which are often too deep. The rates depend strongly on those levels, so they're rougher than the peak. It's the total over all the ions that a collision gives, but leaves out excitation followed by autoionisation. Orbitals of like energies are listed together. Atoms beyond Ne have that basis uncontracted, and SBKJC core potentials, after Huo and Kim (Chem. Phys. Lett. 319, 576). Ionisation from those cores is left out.", "on_G₀W₀'s_levels": "The same sum, on ωB97X-D3(BJ)'s orbitals in that basis, with their binding energies from PySCF's G₀W₀ (density-fitted, by analytic continuation), and with no level moved. Each estimates a band of the photoelectron spectrum, without spin–orbit coupling, though beyond about 20 eV a real band often breaks up into satellites. Levels that DFT puts deeper than 40 eV only keep DFT's energies, and are marked so. A level's make-up is Löwdin's, in the free atoms' orbitals. Each spin has levels of its own, which only roughly stand for the ion's multiplets.", "dipole_and_polarisability": "ωB97M-V without its VV10 term, in PySCF, with all electrons in x2c-TZVPPall and diffuse functions. The polarisability is the electronic part alone, from the dipole in small static fields."}, "checks_against_measurements": ["On 1 measured peak cross section of a transition metal's compound, BEB on Hartree–Fock's levels is off by 0.30 Å² (2.0%), but that is too few to judge. BEB on G₀W₀'s levels is off by 9.7%.", "The rates, and the cross sections away from the peak, aren't checked.", "On 23 measured first photoelectron bands of transition metals' compounds (mostly closed shells), G₀W₀ is off by a mean of 0.25 eV (2.6%) and at most 0.7 eV, which passes the limit of 5% that was set beforehand. Their deeper levels aren't checked.", "On 16 measured polarisabilities (of hydrides, halides, three metallocenes and OsO4), ωB97M-V is off by a mean of 0.31 Å³ (3.6%), which passes the limit of 6% that was set beforehand, as do its trends. It had no case like this one, so this counts as unchecked."], "doubts": ["Some of these results are doubtful; see the notes after them."], "vertical_ionisation_energy_eV": {"ωB97M-V": 8.98, "PBE0-D3(BJ)": 8.93, "r²SCAN-D4": 8.72, "B2GP-PLYP-D3(BJ)": 9.11, "CCSD(T)": 9.0}, "Hartree–Fock_orbitals_[binding_eV,kinetic_eV,electrons]": [[9.9, 20.6, 1], [10.0, 15.6, 2, "moved to the ionisation energy"], [10.1, 13.1, 1], [10.7, 39.5, 2], [11.4, 17.4, 2], [14.0, 60.3, 1], [14.1, 77.6, 1], [16.6, 77.7, 1], [16.8, 50.3, 1], [18.0, 240.8, 1], [18.4, 192.4, 1], [19.0, 196.3, 1], [20.2, 235.6, 2], [20.7, 231.1, 1], [21.6, 225.7, 1], [21.9, 248.8, 1], [23.8, 13.3, 1], [24.0, 28.5, 1], [29.8, 51.7, 2], [87.3, 125.8, 3], [94.4, 127.6, 3], [134.0, 66.3, 1], [139.9, 66.9, 1], [422.3, 601.9, 2]], "BEB_cross_section_Å²": {"10 eV": 0.268, "12 eV": 1.35, "15 eV": 3.2, "20 eV": 5.63, "30 eV": 8.55, "50 eV": 10.5, "70 eV": 10.7, "100 eV": 10.2, "200 eV": 8.06, "500 eV": 4.87, "1000 eV": 3.02}, "its_peak": {"eV": 64, "Å²": 10.8}, "BEB_rate_coefficient_for_Maxwellian_electrons_m³_per_s": {"kT = 2 eV": {"value": 6.2e-16, "with_the_methods'_highest_and_lowest_ionisation_energies": [5.9e-16, 6.8e-16]}, "kT = 3 eV": {"value": 4.1e-15, "with_the_methods'_highest_and_lowest_ionisation_energies": [4e-15, 4.4e-15]}, "kT = 5 eV": {"value": 2.2e-14, "with_the_methods'_highest_and_lowest_ionisation_energies": [2.1e-14, 2.3e-14]}, "kT = 10 eV": {"value": 9.3e-14, "with_the_methods'_highest_and_lowest_ionisation_energies": [9.2e-14, 9.5e-14]}}, "on_G₀W₀'s_levels": {"G₀W₀_levels_[binding_eV,kinetic_eV,electrons,make-up]": [[9.3, 25.4, 1, "95% I 5p"], [9.3, 28.5, 1, "89% I 5p"], [9.4, 17.2, 1, "82% I 5p"], [9.4, 21.2, 1, "97% I 5p"], [10.3, 81.8, 1, "54% N 2p, 32% Ni 3d"], [10.5, 53.6, 1, "85% N 2p"], [10.6, 27.3, 1, "79% I 5p"], [10.7, 21.3, 1, "80% I 5p"], [11.0, 182.9, 1, "71% Ni 3d"], [11.6, 238.5, 1, "100% Ni 3d"], [11.9, 139.9, 1, "45% Ni 3d, 35% N 2p"], [12.2, 217.6, 1, "89% Ni 3d"], [12.9, 243.7, 1, "100% Ni 3d"], [13.4, 221.3, 2, "88% Ni 3d"], [13.9, 224.5, 1, "92% Ni 3d"], [14.7, 83.8, 1, "56% N 2p, 27% Ni 3d"], [15.6, 148.1, 1, "57% Ni 3d, 33% N 2p"], [16.9, 45.8, 1, "62% N 2p, 29% H 1s"], [17.1, 52.5, 1, "61% N 2p, 28% H 1s"], [20.4, 11.7, 1, "93% I 5s"], [20.5, 13.0, 1, "92% I 5s"], [26.7, 52.1, 2, "64% N 2s, 30% H 1s"], [75.0, 125.4, 3, "100% Ni 3p", "DFT's"], [77.7, 126.5, 3, "100% Ni 3p", "DFT's"], [116.1, 66.0, 1, "99% Ni 3s", "DFT's"], [118.5, 66.4, 1, "99% Ni 3s", "DFT's"], [392.3, 601.5, 2, "100% N 1s", "DFT's"]], "BEB_cross_section_Å²": {"10 eV": 0.256, "12 eV": 1.35, "15 eV": 3.17, "20 eV": 5.68, "30 eV": 8.9, "50 eV": 11.2, "70 eV": 11.6, "100 eV": 11.2, "200 eV": 9.16, "500 eV": 5.68, "1000 eV": 3.56}, "its_peak": {"eV": 70, "Å²": 11.6}, "BEB_rate_coefficient_for_Maxwellian_electrons_m³_per_s": {"kT = 2 eV": 6.1e-16, "kT = 3 eV": 4.1e-15, "kT = 5 eV": 2.2e-14, "kT = 10 eV": 9.6e-14}, "agreement": "Its first level, at 9.27 eV, is 1% above ωB97M-V's vertical ionisation energy without its spin–orbit shift. Its peak is 8% above that on Hartree–Fock's levels, and its rate at kT = 3 eV is 1% below theirs."}, "in_ωB97M-V": {"dipole_moment_D": 3.56, "mean_polarisability_Å³": 12.0}, "atoms_in_ωB97X-D3(BJ)_Å": "Ni 0.000 0.000 0.000; I 2.296 -0.391 -0.667; N -1.683 0.290 0.494; H -2.503 -0.008 -0.017; H -1.973 0.778 1.331", "notes_on_the_results": {"doubts": ["In r²SCAN-D4, NiI(NH2)⁺ at the neutral's structure slid away from the electronic state that it started in."]}, "run_times": ["ωB97X-D3(BJ) relaxations of a neutral species, with its vibrations, and its single points in four functionals and with spin–orbit coupling, and its ions at that structure, its Hartree–Fock orbitals and its dipole in small fields, in PySCF (5 atoms): 1,010 s on 4 vCPUs (AMD EPYC).", "ωB97X-D3(BJ) single points of a neutral and its cation, with the neutral's Hartree–Fock orbitals and G0W0 levels, in PySCF (5 atoms): 76 s on 4 vCPUs (Intel Xeon)."]}